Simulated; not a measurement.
{"material": "amorphous SiO₂/largely crystalline HfO₂ with an oxide layer of 75% Sc and 25% Zr", "family": "dipole layers between amorphous silica and largely crystalline hafnia", "design": {"dopant": "Sc", "codopant": "Zr", "share": 25}, "added_cations_1e14_per_cm2": {"Sc": 5.44, "Zr": 1.81}, "method": "Learned potentials made this structure. NEP89 quenched the two films, and PET-MAD relaxed them, and then, with every mass set to 25 u, melted the middle of the stack at 5000 K, held it at 3200 K for 4.5 ps, cooled it to 1400 K in 9 ps and then to 100 K, and relaxed it. r²SCAN at 500 eV (PAW, Γ point, dipole correction) then relaxed it for up to 12 steps, towards 0.12 eV/Å. Atoms tagged 0 stayed where the potentials put them, and those tagged 2 moved as one body. The undoped stacks' and crystalline oxides' values were calculated beforehand in the DFT code, with the same PAW files. A threshold shift is the vacuum step of a blank, which is the same stack with a layer of HfO₂, less this stack's.", "check_against_measurements": "This method missed its check: for six elements, differences between mean shifts were 0.32 V off, where 0.25 was allowed and predicting no change gives 0.44. That supports a large change's direction, and not its size. The other quantities are unchecked. Measured with Sc alone, in other stacks: −0.05 V for a whole film of its oxide, with fixed charge taken out (Adachi et al., ECS Transactions 11(4), 157, 2007). No measured shift was compared for Zr.", "limits": "There is no silicon channel, gate metal or fixed charge, and the layer was put at the interface by hand. The potentials have no explicit long-range electrostatics. PET-MAD's energies favour large dipoles more than r²SCAN's do, so it probably exaggerates differences between layers. The slab's free faces can set its gap. The melt's height is fixed by an assumed volume for each oxide, which the added thickness mostly repeats.", "note": "This is one small glass. Its step scatters from glass to glass by 0.6 to 1.2 V, depending on the layer, so only the mean of many is a prediction. A state's shares are as the DFT code divides it among the atoms, and another division would give other shares.", "zero_of_the_shifts": "The blank only adds HfO₂ to HfO₂, which should shift nothing, yet its vacuum step lies 0.26 ± 0.05 V from that of the stack with no layer, for an unknown cause. So the zero of these shifts is unsure by about that much, and those from the blank were mostly more negative than the measured ones. This layer's mean shift is negative from the blank and positive from the stack with no layer, so the calculation doesn't show which way it moves a threshold.", "threshold_shift_of_all_cells_V": {"mean": -0.124, "standard_error": 0.065, "cells": 127, "mean_from_the_stack_with_no_layer": 0.14}, "r2SCAN": {"vacuum_step_hafnia_less_silica_eV": -2.109, "slab_gap_eV": 3.855, "highest_filled_state_shares": {"Si": 0.0, "O": 0.94, "Hf": 0.03, "Sc": 0.01, "Zr": 0.01}, "lowest_empty_state_shares": {"Si": 0.0, "O": 0.4, "Hf": 0.59, "Sc": 0.01, "Zr": 0.0}, "threshold_shift_V": 0.493, "largest_force_left_eV_per_angstrom": 0.368, "dopants": {"Sc": {"effective_coordination_number": 4.38, "oxygen_bond_angstrom": 2.068, "share_of_its_oxygens_on_Si": 0.27, "share_of_its_oxygens_on_Hf": 0.85}, "Zr": {"effective_coordination_number": 5.77, "oxygen_bond_angstrom": 2.117, "share_of_its_oxygens_on_Si": 0.0, "share_of_its_oxygens_on_Hf": 0.9}}, "Si_O_Si_bridges": 41, "oxygens_on_one_Si": 14, "O_O_bonds": 0}, "structure_from_the_learned_potentials": {"cell_angstrom": [10.5, 10.5, 29.0], "elements": "Si O Si O O O O O O Si O O O O Si Si O Si O Si O O O O Si O Si Si O O Si O O Si Si Si O O O Si O Si O O O Si Si Si Si O O O O O O O O O O O Si Si O O Si O O Si O O O O Hf O O O O O O O O O O O Hf Hf Hf O Hf O O O O O Hf Hf O O Hf O Hf O O O Hf O O O O Hf Hf O O Hf O O O O Hf Hf O O Hf Hf O O Hf O O Hf O O O Hf Hf O O O Hf O Hf O Hf O Sc Sc Sc Zr O O Sc O O O O O O O Sc Sc O Zr O O O", "tags": "111010101100101011100001100001100000100110101101111001101110001000011100111121222112111212221112212122221211222122212111211211122111122112212222111111111111111111111", "positions_angstrom": [[4.631, 10.069, 14.353], [0.081, 0.856, 10.589], [4.215, 9.865, 11.582], [9.895, 1.526, 6.341], [6.372, 3.266, 12.608], [2.95, 8.216, 5.619], [4.589, 7.127, 17.029], [3.954, 6.67, 9.044], [8.029, 1.347, 12.286], [0.753, 8.204, 14.618], [7.539, 0.433, 5.573], [5.524, 9.154, 5.544], [1.854, 6.79, 11.918], [8.316, 4.594, 7.985], [6.874, 8.862, 10.784], [4.426, 3.384, 8.867], [3.459, 2.936, 12.918], [7.258, 4.261, 9.186], [1.981, 2.561, 10.6], [0.412, 2.685, 6.884], [1.203, 8.597, 7.53], [1.874, 0.763, 8.508], [1.94, 2.366, 6.468], [7.575, 5.41, 10.311], [8.524, 5.351, 11.64], [10.326, 4.081, 6.319], [7.068, 9.426, 6.014], [8.041, 10.284, 8.614], [0.317, 2.795, 8.513], [6.024, 8.023, 9.7], [7.53, 0.582, 13.687], [9.375, 7.399, 7.564], [2.1, 6.208, 7.113], [9.219, 7.242, 5.947], [4.06, 9.236, 6.274], [2.875, 1.327, 7.318], [3.868, 0.87, 11.218], [3.12, 4.274, 8.538], [8.546, 5.795, 5.622], [7.614, 2.808, 11.686], [3.624, 0.161, 15.479], [1.636, 7.568, 6.34], [7.908, 5.948, 12.996], [5.764, 4.244, 8.514], [7.342, 2.875, 10.084], [3.392, 2.405, 11.37], [8.265, 1.59, 6.45], [4.489, 8.155, 9.226], [0.744, 6.776, 10.717], [4.482, 3.2, 10.472], [7.601, 10.148, 10.115], [0.289, 7.352, 5.414], [3.415, 0.221, 6.275], [9.932, 6.178, 11.485], [3.654, 8.907, 10.412], [9.588, 9.929, 8.278], [10.486, 8.84, 15.853], [5.797, 9.547, 11.77], [8.008, 8.018, 11.471], [7.849, 1.303, 8.028], [10.303, 8.498, 8.328], [2.657, 5.803, 8.588], [1.395, 5.838, 9.589], [7.112, 9.356, 7.646], [8.732, 4.411, 6.441], [4.313, 8.902, 7.825], [8.168, 8.371, 5.413], [1.002, 1.712, 9.58], [5.164, 8.727, 15.107], [0.175, 8.079, 9.887], [4.19, 2.051, 7.964], [7.878, 3.098, 5.948], [5.154, 3.916, 14.0], [7.283, 2.575, 17.15], [0.605, 5.613, 19.963], [8.292, 1.35, 14.866], [0.586, 4.374, 23.586], [3.322, 2.736, 18.274], [4.088, 4.374, 23.586], [0.587, 9.623, 23.587], [9.339, 1.965, 21.577], [4.001, 0.342, 20.001], [1.1, 3.036, 19.463], [7.587, 9.622, 23.586], [8.824, 7.73, 13.252], [2.302, 4.627, 19.131], [2.178, 9.05, 19.775], [4.089, 9.623, 23.586], [4.058, 9.101, 16.899], [5.838, 9.94, 21.767], [5.836, 1.967, 21.577], [9.339, 9.94, 21.766], [7.773, 7.726, 14.995], [3.948, 5.621, 19.845], [9.362, 10.103, 19.201], [2.337, 8.472, 23.157], [4.084, 7.183, 23.524], [8.385, 8.351, 18.756], [9.338, 3.223, 23.159], [7.556, 0.178, 19.952], [4.088, 5.808, 22.056], [7.59, 4.373, 23.587], [7.59, 7.181, 23.527], [4.089, 1.933, 23.534], [9.368, 6.588, 19.311], [2.337, 4.692, 21.768], [8.898, 10.247, 17.221], [1.794, 5.178, 17.392], [9.338, 4.687, 21.764], [5.838, 3.222, 23.16], [9.338, 8.472, 23.158], [9.633, 1.637, 18.626], [0.588, 7.181, 23.531], [4.089, 0.561, 22.061], [2.332, 7.218, 21.573], [5.745, 4.514, 18.025], [0.588, 1.932, 23.532], [7.065, 6.647, 17.213], [8.733, 8.224, 16.683], [2.39, 6.104, 13.69], [2.34, 1.97, 21.579], [1.7, 4.441, 14.576], [9.145, 1.781, 16.574], [2.338, 3.224, 23.161], [0.87, 0.248, 19.888], [2.437, 9.897, 17.959], [1.739, 1.493, 18.293], [5.839, 4.69, 21.769], [5.839, 7.216, 21.575], [5.636, 9.938, 19.523], [7.417, 6.187, 19.941], [5.472, 10.303, 17.604], [0.934, 1.37, 13.576], [7.589, 0.558, 22.059], [0.587, 5.81, 22.057], [2.313, 7.792, 14.821], [0.937, 1.839, 16.521], [7.588, 1.931, 23.529], [0.589, 0.56, 22.06], [4.319, 2.911, 15.502], [7.59, 5.807, 22.057], [9.341, 7.215, 21.575], [5.838, 8.473, 23.157], [2.339, 9.944, 21.77], [2.153, 2.331, 14.676], [5.881, 6.79, 15.46], [9.701, 3.222, 19.855], [5.598, 6.37, 18.854], [8.896, 3.788, 11.903], [0.11, 6.663, 14.398], [0.383, 5.194, 16.035], [4.35, 5.778, 13.916], [0.376, 8.335, 19.419], [5.924, 0.522, 13.989], [9.421, 3.819, 16.136], [9.707, 6.53, 17.242], [4.41, 8.344, 19.237], [6.458, 4.793, 15.299], [5.137, 2.737, 17.291], [10.245, 0.358, 12.476], [8.378, 9.749, 13.412], [7.698, 4.607, 17.013], [8.871, 4.57, 18.758], [3.69, 9.647, 13.091], [0.247, 8.871, 13.202]]}, "structure_after_r2SCAN": {"cell_angstrom": [10.5, 10.5, 29.0], "elements": "Si O Si O O O O O O Si O O O O Si Si O Si O Si O O O O Si O Si Si O O Si O O Si Si Si O O O Si O Si O O O Si Si Si Si O O O O O O O O O O O Si Si O O Si O O Si O O O O Hf O O O O O O O O O O O Hf Hf Hf O Hf O O O O O Hf Hf O O Hf O Hf O O O Hf O O O O Hf Hf O O Hf O O O O Hf Hf O O Hf Hf O O Hf O O Hf O O O Hf Hf O O O Hf O Hf O Hf O Sc Sc Sc Zr O O Sc O O O O O O O Sc Sc O Zr O O O", "tags": "111010101100101011100001100001100000100110101101111001101110001000011100111121222112111212221112212122221211222122212111211211122111122112212222111111111111111111111", "positions_angstrom": [[4.291, 10.305, 14.344], [-0.017, 0.871, 10.54], [4.129, 9.855, 11.581], [9.895, 1.526, 6.341], [6.155, 3.455, 12.597], [2.95, 8.216, 5.619], [3.868, 7.207, 16.783], [3.954, 6.67, 9.044], [7.73, 1.428, 12.231], [0.401, 8.545, 14.706], [7.539, 0.433, 5.573], [5.524, 9.154, 5.544], [1.684, 6.954, 12.006], [8.316, 4.594, 7.985], [6.82, 8.918, 10.778], [4.426, 3.384, 8.867], [3.231, 3.019, 12.864], [7.247, 4.301, 9.181], [1.897, 2.561, 10.57], [0.412, 2.685, 6.884], [1.203, 8.597, 7.53], [1.874, 0.763, 8.508], [1.94, 2.366, 6.468], [7.521, 5.442, 10.327], [8.489, 5.386, 11.654], [10.326, 4.081, 6.319], [7.068, 9.426, 6.014], [8.041, 10.284, 8.614], [0.317, 2.795, 8.513], [5.988, 8.056, 9.71], [7.211, 0.727, 13.645], [9.375, 7.399, 7.564], [2.1, 6.208, 7.113], [9.219, 7.242, 5.947], [4.06, 9.236, 6.274], [2.875, 1.327, 7.318], [3.74, 0.87, 11.316], [3.12, 4.274, 8.538], [8.546, 5.795, 5.622], [7.398, 2.928, 11.702], [3.095, 0.473, 15.208], [1.636, 7.568, 6.34], [7.923, 6.016, 13.018], [5.764, 4.244, 8.514], [7.27, 2.927, 10.086], [3.286, 2.413, 11.343], [8.265, 1.59, 6.45], [4.461, 8.161, 9.222], [0.693, 6.8, 10.713], [4.424, 3.16, 10.469], [7.595, 10.171, 10.116], [0.289, 7.352, 5.414], [3.415, 0.221, 6.275], [9.909, 6.09, 11.367], [3.596, 8.918, 10.384], [9.588, 9.929, 8.278], [9.861, 9.036, 15.797], [5.725, 9.62, 11.736], [7.936, 8.054, 11.483], [7.849, 1.303, 8.028], [10.303, 8.498, 8.328], [2.657, 5.803, 8.588], [1.452, 5.878, 9.646], [7.112, 9.356, 7.646], [8.732, 4.411, 6.441], [4.313, 8.902, 7.825], [8.168, 8.371, 5.413], [0.955, 1.692, 9.553], [4.83, 9.115, 15.337], [0.14, 8.093, 9.883], [4.19, 2.051, 7.964], [7.878, 3.098, 5.948], [4.808, 4.113, 13.892], [6.692, 2.787, 16.913], [-0.228, 5.764, 19.868], [7.99, 1.556, 14.772], [-0.262, 4.66, 23.469], [2.732, 3.096, 18.265], [3.239, 4.66, 23.469], [-0.261, 9.909, 23.47], [8.491, 2.25, 21.46], [3.002, 0.567, 19.87], [0.384, 3.208, 19.247], [6.739, 9.908, 23.469], [8.569, 7.887, 13.332], [1.622, 4.823, 19.053], [1.236, 9.274, 19.695], [3.24, 9.908, 23.469], [3.337, 9.188, 16.778], [4.99, 10.226, 21.65], [4.988, 2.253, 21.46], [8.49, 10.225, 21.649], [7.263, 7.845, 14.876], [3.186, 5.968, 19.73], [8.53, 10.416, 19.095], [1.488, 8.758, 23.04], [3.236, 7.468, 23.407], [7.629, 8.622, 18.629], [8.49, 3.509, 23.042], [6.718, 0.471, 19.836], [3.24, 6.093, 21.939], [6.741, 4.659, 23.47], [6.742, 7.467, 23.41], [3.241, 2.219, 23.416], [8.562, 6.82, 19.193], [1.489, 4.978, 21.651], [8.268, 10.49, 17.119], [1.194, 5.543, 17.374], [8.49, 4.973, 21.647], [4.99, 3.508, 23.043], [8.49, 8.758, 23.041], [8.691, 1.938, 18.615], [-0.261, 7.467, 23.414], [3.241, 0.846, 21.944], [1.484, 7.504, 21.456], [5.149, 4.696, 17.889], [-0.26, 2.218, 23.415], [6.426, 6.886, 17.112], [8.091, 8.449, 16.602], [2.018, 6.373, 13.841], [1.491, 2.256, 21.462], [1.339, 4.671, 14.586], [8.689, 2.017, 16.539], [1.489, 3.51, 23.044], [0.064, 0.48, 19.755], [1.722, 9.916, 17.866], [1.337, 1.681, 18.35], [4.991, 4.976, 21.652], [4.99, 7.501, 21.458], [4.824, 10.413, 19.32], [6.622, 6.451, 19.85], [4.48, 11.091, 17.544], [0.636, 1.566, 13.505], [6.741, 0.843, 21.942], [-0.261, 6.095, 21.94], [1.953, 8.234, 15.099], [0.414, 1.933, 16.628], [6.74, 2.217, 23.412], [-0.259, 0.846, 21.943], [3.929, 3.156, 15.401], [6.742, 6.092, 21.94], [8.493, 7.501, 21.458], [4.989, 8.758, 23.04], [1.491, 10.23, 21.652], [1.902, 2.446, 14.587], [5.349, 7.012, 15.343], [9.007, 3.539, 19.754], [4.909, 6.557, 18.643], [8.738, 3.804, 11.984], [-0.092, 6.942, 14.428], [-0.146, 5.413, 15.973], [3.971, 5.99, 13.881], [-0.464, 8.529, 19.364], [5.594, 0.719, 13.935], [8.933, 4.041, 16.152], [9.057, 6.755, 17.146], [4.14, 8.676, 18.769], [6.068, 5.085, 15.118], [4.606, 2.814, 17.211], [9.958, 0.541, 12.411], [8.031, 9.872, 13.439], [7.086, 4.781, 16.876], [8.088, 4.834, 18.685], [3.605, 9.531, 13.074], [-0.004, 9.124, 13.239]]}, "run_times": ["melt and quench of 2 cells with the learned potential PET-MAD, 64 runs (165 atoms): 1,986 to 4,777 s each on 4 vCPUs (AMD EPYC, Intel Xeon).", "r²SCAN relaxation, 128 runs (165 atoms): 116 to 967 s each on 16 vCPUs (AMD EPYC, Intel Xeon).", "HSE06 single point, 4 runs (165 atoms): 430 to 681 s each on 16 vCPUs (AMD EPYC)."]}